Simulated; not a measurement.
{"material": "amorphous Si₉₅Zr₅ oxynitride with 23% N", "nominal_atomic_percent": {"N": 14.77, "O": 49.44, "Si": 34.0, "Zr": 1.79}, "how_its_cells_were_made": "The learned potential PET-MAD-S 1.6 cooled 6 melts of about 97 atoms (starting temperature 3900 to 4500 K) at 85 to 99 K/ps, with its pressure corrected to DFT's, to 45% of their starting temperature, and then to 300 K in a few ps. VASP, in r²SCAN+rVV10 without spin, then relaxed each glass's atoms and volume at 0 K. Springs kept the hot anions from pairing. So fast a quench leaves more disorder than a real glass has, and the composition may really crystallise or unmix.", "cell": "Number 5 of 6. One cell's values scatter about the glass's.", "atoms_in_the_cell": {"N": 14, "O": 47, "Si": 32, "Zr": 2}, "structure": {"method": "A learned potential's quench, last relaxed in r²SCAN+rVV10 by our DFT code.", "cubic_cell_side_angstrom": 10.774, "positions_angstrom": {"N": [[9.15, 2.59, 2.6], [5.52, 4.69, 6.12], [8.97, 8.19, 0.56], [3.43, 4.58, 9.31], [4.89, 2.06, 4.86], [6.2, 3.81, 8.85], [8.49, 4.82, 4.32], [8.34, 3.05, 10.76], [5.55, 3.54, 0.37], [4.99, 5.75, 1.8], [5.08, 0.69, 2.34], [7.3, 5.75, 10.69], [1.48, 3.02, 8.93], [9.25, 5.24, 1.67]], "O": [[10.18, 6.37, 10.23], [2.44, 10.17, 1.43], [1.73, 4.82, 6.92], [3.46, 7.79, 1.02], [7.36, 6.81, 2.38], [2.66, 9.04, 9.73], [5.96, 6.5, 7.71], [4.56, 7.37, 5.52], [2.61, 1.34, 3.24], [2.02, 8.71, 7.21], [6.56, 10.59, 4.38], [3.03, 9.26, 4.81], [4.07, 1.95, 9.4], [10.22, 1.02, 4.47], [3.24, 4.36, 4.82], [0.19, 3.7, 0.47], [1.46, 0.18, 5.81], [8.58, 0.14, 0.3], [8.03, 4.87, 7.15], [5.92, 7.89, 0.17], [9.68, 7.13, 3.59], [1.57, 0.62, 9.0], [2.3, 5.46, 1.29], [0.09, 8.73, 9.08], [6.49, 0.76, 6.76], [0.41, 1.05, 1.92], [0.92, 5.68, 4.6], [0.6, 8.41, 5.09], [4.09, 3.27, 2.62], [9.86, 1.46, 9.35], [7.51, 9.37, 8.35], [7.19, 6.78, 5.48], [10.66, 1.75, 6.99], [1.08, 2.97, 5.09], [0.89, 8.23, 0.74], [7.56, 2.26, 4.84], [7.17, 1.13, 9.18], [9.27, 10.33, 2.63], [5.2, 9.99, 8.6], [3.59, 3.02, 7.02], [9.76, 6.52, 6.1], [2.42, 1.83, 0.56], [3.12, 6.96, 3.41], [6.69, 3.79, 2.76], [6.97, 9.54, 1.9], [5.07, 8.75, 3.28], [1.71, 6.7, 9.12]], "Si": [[1.73, 9.36, 5.75], [3.43, 6.44, 1.9], [7.01, 4.04, 10.39], [5.7, 6.4, 6.0], [0.54, 1.49, 5.53], [5.87, 10.17, 2.93], [1.7, 4.46, 5.31], [2.0, 0.9, 1.81], [4.22, 1.75, 3.24], [0.39, 1.7, 8.5], [6.29, 6.63, 1.12], [8.45, 9.7, 1.37], [8.45, 1.44, 10.12], [6.36, 1.19, 5.2], [8.65, 5.99, 3.05], [5.3, 4.04, 1.94], [10.71, 6.96, 4.84], [4.35, 3.49, 5.64], [7.96, 3.3, 3.66], [2.61, 3.92, 7.96], [10.45, 8.03, 10.47], [6.46, 4.77, 7.56], [2.51, 1.75, 9.74], [4.68, 3.47, 9.68], [2.39, 8.86, 0.54], [8.83, 6.38, 0.45], [3.95, 8.11, 4.19], [6.6, 10.77, 8.17], [1.64, 8.26, 8.7], [8.41, 5.7, 5.79], [9.53, 3.6, 1.19], [9.9, 1.04, 2.89]], "Zr": [[1.46, 5.04, 10.35], [6.02, 8.26, 9.02]]}}, "density": {"method": "The volume that VASP's r²SCAN+rVV10 gave after the learned potential's quench.", "known_error": "It was 4% from the measured density (root mean square) in 45 oxide glasses and dense films.", "g_per_cm3": 2.69}, "thermal_conductivity": {"method": "Calculated by the harmonic theory of Allen and Feldman, in r²SCAN+rVV10 without spin, by our plane-wave PAW DFT code. That relaxed the cell's atoms again at its volume, to 0.003 eV/Å, and found its force constants by perturbation theory, at 500 eV and Γ. They were interpolated to 4×4×4 wavevectors, with the long-ranged forces of the Born charges. A mode's diffusivity sums its couplings to the others by the heat flux, and we gave that sum's delta function a Gaussian's standard deviation of 1.7 meV, which is four spacings of the lower half of the modes. The modes have Bose–Einstein statistics, and the structure is frozen at every temperature. Anharmonicity, the long free paths of sound waves, any electrons' heat and a film's interfaces are left out.", "known_error": "It usually reads low, and it failed its check on films. For about 55 bulk oxide glasses at room temperature, it gave a median 0.8 of the measured value, and 0.65 to 1.1 for eight in ten. About a quarter of those were measured as diffusivities, which we multiplied by our own heat capacities. For 19 oxide and nitride films the median was 0.8 too, but that range was 0.5 to 1.6, and it predicted the changes between one laboratory's films no better than assuming none. In–Zn and In–Ga–Zn oxides read 0.45 to 0.75, and no oxide of Hf or Zr could be checked. Other temperatures are nearly unchecked, and the cold values can be much lower still, as Si₃N₄'s was at 100 K.", "at_300_k_w_per_m_k": 0.945, "along_x_y_and_z_at_300_k_w_per_m_k": [0.963, 0.912, 0.961], "by_temperature_w_per_m_k": {"100 K": 0.43, "150 K": 0.624, "200 K": 0.763, "250 K": 0.866, "300 K": 0.945, "400 K": 1.06, "500 K": 1.12, "600 K": 1.17}}, "dielectric_response": {"method": "Perturbation theory in r²SCAN+rVV10 by our DFT code, on a shifted 2×2×2 mesh, with the ions' part from the harmonic modes at Γ. One soft mode can dominate that part in a cell.", "known_error": "These weren't themselves checked against measurements. In 356 oxide cells both constants were a median 2% above those of a method in VASP, whose static constant erred by about 25% against measured oxides. That one was 1.6 to 1.8 times too high for five of nine films with much La or Zr, and only 0.4 to 0.6 of the four highest measured constants, those of Nb₂O₅, SrTa₂O₆, LaLuO₃ and a bismuth borate.", "electronic_dielectric_constant": 2.71, "static_dielectric_constant": 5.53, "mean_born_charges_e": {"N": -2.08, "O": -1.75, "Si": 3.22, "Zr": 4.15}}, "run_times": ["r²SCAN+rVV10 relaxation, perturbation theory with a field and Allen–Feldman sums in our DFT code (95 atoms): 343 s on 16 vCPUs (AMD EPYC)."]}